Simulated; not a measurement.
{"formula": "TiTaSbO6", "space_group": "P-1", "property": "effective masses", "method": {"name": "r²SCAN without spin–orbit coupling or phonons, as the bare bands' conductivity masses, averaged over each edge's carriers at 300 K", "program": "The DFT code and BoltzTraP2 26.3.1"}, "notes": ["A carrier's mass is the harmonic mean over directions.", "The distance to the next band is the least at one k-point, among the states within 0.1 eV of the edge.", "Coordinates of k are in the reciprocal axes of the conventional cell.", "The remaining notes are on the crystal's structure and ground state.", "The gap in r²SCAN is typically 20 to 30% too narrow, by our tests."], "caution": "Some of these results are doubtful; see the notes after them.", "structure": {"cell": {"a": 4.837, "b": 5.507, "c": 8.65, "alpha": 91.55, "beta": 106.26, "gamma": 90.38}, "sites": [["Ti", "2i", 0.0643, 0.3274, 0.1528], ["Ta", "2i", 0.4138, 0.1752, 0.8482], ["Sb", "2i", 0.2981, 0.7424, 0.4991], ["O", "2i", 0.0945, 0.9244, 0.7772], ["O", "2i", 0.1741, 0.4311, 0.7743], ["O", "2i", 0.2214, 0.6527, 0.0606], ["O", "2i", 0.3424, 0.1514, 0.063], ["O", "2i", 0.3502, 0.4161, 0.3625], ["O", "2i", 0.4863, 0.0865, 0.6365]], "relaxed_in": "r²SCAN", "starting_structure": "a calculated one from the Materials Project"}, "values": {"electron_mass_mₑ": 4.3, "electron_masses_by_direction_mₑ": {"at 2° from [1−10]": 2.0, "at 19° from [110]": 7.3, "at 10° from c": 14}, "electron_density_of_states_mass_mₑ": 8.7, "effective_density_of_conduction_states_at_300_K_per_cm3": 6.5e+20, "conduction_bottom_at": "near k = (0.29, 0.29, −0.24)", "distance_to_the_next_conduction_band_eV": 0.01, "hole_mass_mₑ": 1.3, "hole_masses_by_direction_mₑ": {"at 15° from [111]": 0.53, "at 14° from [1−11]": 3.3, "at 10° from a": 7.6}, "hole_density_of_states_mass_mₑ": 2.7, "effective_density_of_valence_states_at_300_K_per_cm3": 1.1e+20, "valence_top_at": "zone-boundary point k = (0, 0, 0.5)", "distance_to_the_next_valence_band_eV": 0.3}, "ground_state": {"method": "r²SCAN", "program": "dft", "energy_above_hull_meV_per_atom": 8, "magnetic_order": "none"}, "notes_on_the_results": {"on_the_method": {"known_error": "We have no test on bands as narrow as its electrons', whose masses depend strongly on the functional, and whose real carriers often hop as small polarons, while in our tests the holes' masses of nine semiconductors were 13% off HSE06's."}}, "run_times": {"this_property": ["r²SCAN single point with band energies, 5 runs (18 atoms, 48 k-points): from 14 s (bands at 114 k-points) to 25 s (bands at 320 k-points) on 16 vCPUs (AMD EPYC), summing to 1.7 min.", "r²SCAN single point with band energies (18 atoms, 48 k-points, bands at 1 k-point): 14 s on 4 vCPUs (AMD EPYC).", "BoltzTraP2, band interpolation and Boltzmann transport (18 atoms, 6 bands, 641 irreducible k-points): 10 s on 4 vCPUs (AMD EPYC).", "Together these used 28 vCPU-minutes."]}}